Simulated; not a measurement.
{"formula": "SrY2S4", "space_group": "Pnma", "property": "point defect", "of": {"defect": "interstitial H"}, "method": {"name": "DD-RSH-CAM supercell at one k-point, with the atoms held where r²SCAN left them after a search in PBEsol, and corrected for its size", "program": "VASP 6.6.1, with our DFT code for the band gap and the permittivities, and pydefect 0.10.1 for the correction", "known_error": "Hydrogen's levels were 0.13 eV from measured ones on average in eight semiconductors."}, "notes": ["Charges from +1 to −1 were calculated, in a supercell of 84 atoms whose images lie 12.0 Å apart. There, at one mean-value k-point, away from Γ, VASP relaxed eleven defect structures with PBEsol, and then, with r²SCAN, the best at each charge that the defect held. A relaxation stops, often at its first step in the second functional, once it is predicted to gain under 4 meV more in the first or 8 meV in the second, and that gain is counted. One that runs out of steps may have up to 50 meV left. The size correction (after Kumagai and Oba) uses a static permittivity of 14.5 to 17.0 by axis.", "VASP then ran DD-RSH-CAM on four of the defect's structures and on the perfect cell, with the atoms held. Those are the states that were stable in r²SCAN or might become so, and the hybrid hasn't tested any other charge. The valence-band top is the perfect cell's highest level, moved by r²SCAN's step from its k-point to the true top, and the gap of 3.3 eV is DD-RSH-CAM's by our DFT code. DD-RSH-CAM's share of exact exchange falls from 100% at short range to 18% at long range, which is the inverse of the crystal's electronic permittivity, and is half way between at 0.4 Å.", "Only its likeliest places were calculated, so a lower one may have been missed. Only the nearest neighbours are listed, so longer bonds may be left out.", "The remaining notes are on the crystal's structure and ground state.", "The gap in r²SCAN is typically 20 to 30% too narrow, by our tests."], "structure": {"cell": {"a": 12.039, "b": 3.992, "c": 14.347}, "sites": [["Sr", "4c", 0.2419, 0.25, 0.162], ["Y", "4c", 0.0666, 0.25, 0.3894], ["Y", "4c", 0.0817, 0.25, 0.8994], ["S", "4c", 0.0866, 0.25, 0.578], ["S", "4c", 0.2933, 0.25, 0.8257], ["S", "4c", 0.3707, 0.25, 0.5275], ["S", "4c", 0.4763, 0.25, 0.2842]], "relaxed_in": "r²SCAN", "starting_structure": "a calculated one from the Materials Project"}, "values": {"host_band_gap_eV": 3.28, "stable_charges": [1, -1], "transition_levels": [{"charges": "+1/-1", "above_valence_band_eV": 2.27, "below_conduction_band_eV": 1.01}]}, "ground_state": {"method": "r²SCAN", "program": "our DFT code", "energy_above_hull_meV_per_atom": 0, "magnetic_order": "none"}, "notes_on_the_results": {"notes": ["As the Fermi level rises through the gap, the defect's charge goes from +1 to −1. (+1/−1) lies 2.27 eV above the valence-band top and 1.01 eV below the conduction-band bottom. It takes more than one electron at once (negative U), and there the charge 0 lies 0.92 eV higher.", "Counting from the valence-band top, the study from r²SCAN's energies, in HSE06's gap of 2.8 eV, has (+1/−1) at 1.87 eV. That puts (+1/−1) 0.89 eV below HSE06's conduction-band bottom.", "At a charge of +1, it has 1 S at 1.34 Å. At a charge of −1, it has 2 Y at 2.17 Å and 1 S at 2.60 Å."]}, "run_times": {"this_property": ["Our DFT code, r²SCAN DFPT permittivity and Born charges with their ground state (28 atoms, 24 k-points, further k-points of its own for the field's response): 78 s on 16 vCPUs (AMD EPYC).", "Our DFT code, RPA@r²SCAN dielectric matrix at one q-point with its ground state (28 atoms, 2 k-points, 2,876 empty bands, 100 eV screening cutoff): 3.5 min on 16 vCPUs (AMD EPYC).", "Our DFT code, DD-RSH-CAM single point (28 atoms, 12 k-points): 2.2 min on 32 vCPUs (AMD EPYC).", "Our DFT code, r²SCAN single point (28 atoms, 12 k-points): 19 s on 4 vCPUs (AMD EPYC).", "Our DFT code, HSE06 single point (28 atoms, 12 k-points): 1.8 min on 32 vCPUs (AMD EPYC).", "Our DFT code, r²SCAN single point with band energies (28 atoms, 32 k-points, bands at 4 k-points): 11 s on 16 vCPUs (AMD EPYC).", "Our DFT code, r²SCAN DFPT Γ-point phonons, permittivity and Born charges with their ground state (28 atoms, 24 k-points, further k-points of its own for the field's response): 2.8 min on 16 vCPUs (AMD EPYC).", "pydefect, finite-size charge corrections, 16 runs: 2 to 4 s each on 4 vCPUs, summing to 44 s.", "Its runs, timed or not, include those on the perfect crystal, and the semilocal search for the defect's structures."]}}